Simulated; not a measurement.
{"formula": "BaAgBSe3", "space_group": "C2/m", "property": "relaxed structure and formation energy", "method": {"name": "r²SCAN+rVV10", "program": "dft", "known_error": "On compounds with a large volume per atom in our tests, it missed measured formation enthalpies by 0.06 eV per atom and volumes by 1.7% on average. Its competing phases and elements may have used any of our builds. Put on one zero, their energies agreed within 0.13 meV per atom in nine of ten, but about one magnetic run in fifty ended in another state."}, "notes": ["A learned potential took the relaxation's first steps, and DFT finished it. No distortion of lower symmetry was looked for, except any that an order of spins or orbitals brings, so the crystal may be unstable against one.", "The hull is built from a list of measured and predicted phases of these elements, in the same method. Most of those were relaxed by a learned potential and then loosely by DFT, which in a few left the potential's cell as it was.", "In our tests the cohesive energies of 22 transition metals missed by 0.4 eV per atom on average, and a compound carries its elements' errors in proportion.", "A label such as Se1 counts that element's sites, in the structure's order.", "Our list of phases has no other structure of this formula, so none was compared.", "r²SCAN+rVV10 puts Cu's and Ag's filled d levels too high, so such a compound's gap is typically 0.6 to 1.1 eV too narrow, and can close."], "values": {"formation_energy_eV_per_atom": -0.898, "energy_above_hull_meV_per_atom": 52, "cohesive_energy_eV_per_atom": 4.2, "band_gap_eV": 1.31, "gap_is_direct": false, "least_direct_gap_eV": 1.35, "density_g_per_cm3": 5.37, "volume_Å3_per_atom": 25.38, "magnetic_order": "none", "dimensions_of_bonding": 3, "is_polar": false, "nearest_neighbours_Å": {"B–Se": 1.94, "Ag–Se": 2.49, "Ba–Se": 3.35}, "neighbours": {"Ag": "4 Se (2 at 2.49 and 2 at 3.27 Å, the nearest two 164° apart), 1 Ag at 2.87 Å and 2 B at 3.18 Å", "Ba": "9 Se at 3.35 to 3.56 Å", "B": "3 Se (1 at 1.94 and 2 at 1.98 Å) and 2 Ag at 3.18 Å", "Se1": "1 B at 1.94 Å, 2 Ag at 3.27 Å and 3 Ba (1 at 3.35 and 2 at 3.56 Å)", "Se2": "1 B at 1.98 Å, 1 Ag at 2.49 Å (B–Se–Ag 90°) and 3 Ba (1 at 3.42, 1 at 3.45 and 1 at 3.50 Å)"}, "shortest_distances_of_other_pairs_Å": {"Ag–Ba": 3.82, "Ba–B": 3.94}, "lowest_mixture_of_other_formulas": [{"formula": "Ba7B4Se13", "space_group": "C2/c", "share_of_atoms": 0.4, "formation_energy_eV_per_atom": -1.538, "structure_is_from": "the Materials Project"}, {"formula": "BaB2Se4", "space_group": "Cc", "share_of_atoms": 0.35, "formation_energy_eV_per_atom": -0.868, "structure_is_by_analogy": true}, {"formula": "Ag2Se", "space_group": "P2_12_12_1", "share_of_atoms": 0.25, "formation_energy_eV_per_atom": -0.125, "structure_is_from": "the Materials Project"}], "energy_above_that_mixture_meV_per_atom": 52}, "structure": {"cell": {"a": 11.781, "b": 6.911, "c": 8.331, "beta": 116.1}, "sites": [["Ag", "4g", 0, 0.2076, 0], ["Ba", "4i", 0.202, 0, 0.7254], ["B", "4i", 0.4607, 0, 0.2658], ["Se", "4i", 0.278, 0, 0.1627], ["Se", "8j", 0.0595, 0.2571, 0.3234]], "relaxed_in": "r²SCAN+rVV10", "before_relaxation": {"source": "a calculated one from the Alexandria database", "space_group": "C2/m", "cell": {"a": 12.019, "b": 7.008, "c": 8.464, "beta": 114.51}, "sites": [["Ag", "4g", 0, 0.2095, 0], ["Ba", "4i", 0.1973, 0, 0.7289], ["B", "4i", 0.4664, 0, 0.2631], ["Se", "4i", 0.2885, 0, 0.1648], ["Se", "8j", 0.063, 0.2584, 0.3199]]}}, "notes_on_the_results": {"notes": ["Through its 4 Se, Ag shares edges with 1 Ag and 4 Ba, and corners with 4 Ba and 4 B. Through its 9 Se, Ba shares a face with 1 Ba, edges with 4 Ag, 4 Ba and 3 B, and corners with 4 Ag, 6 Ba and 3 B. Through its 3 Se, B shares edges with 3 Ba, and corners with 4 Ag and 3 Ba.", "The formation energy is relative to fcc Ag, bcc Ba, α-rhombohedral B and trigonal Se.", "No moments survive from a start with parallel spins.", "The band gap is indirect, from the zone-boundary point k = (1, 0, −0.5) to a point near k = (0.46, 0, −0.2). The least direct gap lies at a point near k = (0.51, 0, −0.14). Here k is in the reciprocal axes of the conventional cell."]}, "run_times": {"relaxation_and_ground_state": ["The learned potential PET-MAD, first guess at the structure, which DFT may not use (12 atoms): 11 s on 4 vCPUs (Intel Xeon).", "r²SCAN+rVV10 single point (12 atoms, 30 k-points, spin-polarised): 19 s on 4 vCPUs (AMD EPYC).", "r²SCAN+rVV10 single point (12 atoms, 144 k-points): 12 s on 16 vCPUs (AMD EPYC).", "r²SCAN+rVV10 relaxation (12 atoms, 30 k-points, 8 steps): 16 s on 16 vCPUs (AMD EPYC).", "r²SCAN+rVV10 single point with band energies, 2 runs (12 atoms, 30 k-points): 9 s (bands at 49 k-points) and 12 s (bands at 76 k-points) on 16 vCPUs (AMD EPYC).", "r²SCAN+rVV10 single point with band energies (12 atoms, 30 k-points, bands at 15 k-points): 16 s on 4 vCPUs (AMD EPYC).", "Together these used 16 vCPU-minutes."]}}